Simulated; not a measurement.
{"formula": "Tl4Ce3NpS8", "space_group": "R-3m", "property": "magnetic ordering temperature, exchange couplings and magnons", "method": {"name": "r²SCAN linear response, with a classical Monte Carlo", "program": "The DFT code and UppASD 6.0.2", "known_error": "Our tests had too few crystals with such spins to give its error."}, "notes": ["These values belong to the calculated collinear order, which may well not be the real one, and another order would have others.", "Because of the f moments of Ce and Np, none of the figures below is given as a value.", "The spins are turned slightly, with all the electrons free to relax, and the energy is mapped on E = −Σ J e·e over pairs of unit vectors, so a positive J favours parallel spins.", "The response is on a k-mesh of 64 points, with 172 empty bands and a smearing of 0.05 eV.", "The Curie–Weiss temperature is much rougher than an ordering temperature, and can have the wrong sign where couplings compete.", "The remaining notes are on the crystal's structure and ground state.", "r²SCAN leaves the 4f electron of trivalent Ce at the Fermi level, which can make an insulator a metal. A partly filled 4f shell has several states in r²SCAN, and a calculation can end in one that is up to 0.1 eV per atom above the lowest.", "A partly filled 5f shell has several states in r²SCAN, and a calculation can end in one that is up to 0.1 eV per atom above the lowest, with another gap and another ranking of the magnetic orders.", "The ground state's moments on neptunium are the spins alone, without the orbital moments that spin–orbit coupling brings. The real moments on neptunium, and their order, may be quite different, or they may vanish.", "r²SCAN puts the filled 5f levels of neptunium too high and the empty ones too low, so the real gap may be much wider than r²SCAN's.", "With spin–orbit coupling a gap in r²SCAN+rVV10 is usually too narrow, so it needn't be nearer the real one than the gap without.", "r²SCAN+rVV10 can choose the wrong magnetic order, or give one to a crystal that really has none."], "caution": "Some of these results are doubtful; see the notes after them.", "structure": {"cell": {"a": 8.356, "c": 22.13}, "sites": [["Tl", "3a", 0, 0, 0], ["Tl", "9e", 0.5, 0, 0], ["Ce", "9d", 0.5, 0, 0.5], ["Np", "3b", 0, 0, 0.5], ["S", "6c", 0, 0, 0.2357], ["S", "18h", 0.1648, 0.8352, 0.5683]], "relaxed_in": "r²SCAN+rVV10", "starting_structure": "a calculated one from the Alexandria database"}, "values": {"curie_temperature_K": null}, "ground_state": {"method": "r²SCAN+rVV10", "program": "dft", "energy_above_hull_meV_per_atom": 1, "magnetic_order": "ferrimagnetic", "kind_of_order_is_decided_in_this_method": false}, "notes_on_the_results": {"notes": ["In this calculation it is an insulator. Its spins are Ce 0.99 and Np 3.96 μB, with what they induce around them. Spin–orbit coupling is left out, and the functional describes the f moments of Ce and Np badly, so what follows may be far from the truth.", "The chief couplings in meV, each with the first atom's number of such neighbours and how their spins lie: Ce–Ce +0.26 (2.67 at 4.18 Å, parallel), −0.03 (1.33 at 4.18 Å, parallel); Ce–Np +1.69 (2 at 4.18 Å, opposed), −0.02 (2 at 7.76 Å, opposed); Np–Np −0.23 (6 at 8.36 Å, parallel).", "All of one atom's couplings add up to: Ce −2.52, Np −11.4 meV. In such a sum each counts as positive where it favours this order. The model fades them out between 7 and 14 Å, and each sum is of the faded ones, though the chief couplings are given whole. Pairs that the crystal's symmetry relates have different couplings in this order, which no Heisenberg model on a rigid lattice would give. The couplings are therefore averaged, and then add up to: Ce −2.52, Np −11.4 meV. In the model, parallel spins lie 5.0 meV per spin below this order, with the structure held.", "Cooled in UppASD, the model ends in another collinear order, 5.1 meV per spin below this order. In that state the Ce–Np pairs at 4.18 Å that are opposed in this order have a mean cosine of +1.00, and the Ce–Np pairs at 7.24 Å that are opposed in this order have a mean cosine of +1.00. That is for the averaged couplings. With those that were calculated, a small turn lowers this order's energy markedly, so a canted state or another order may lie lower.", "In a classical Monte Carlo (UppASD) the cooled state orders at 10 K, against 22 K in mean field. That state isn't the collinear order that was calculated. Couplings from small turns may not hold so far from the calculated order, so they suggest only that turning some spins would lower it. In one direction its order has next to no stiffness, since its layers or chains are hardly coupled or since couplings cancel, and a lone layer or chain of such spins never quite orders. So the Monte Carlo's figure is only an estimate: the temperature at which the order spreads across the finite sample that was simulated, or across one of its layers. Whether and where the real crystal orders would depend on its anisotropy and on quantum fluctuations, which are left out. The Curie–Weiss temperature is +13 K for these classical spins. In a ferrimagnet the Curie–Weiss temperature describes only the susceptibility far above the transition, and says little about the transition itself.", "In our tests this response put near neighbours' couplings up to about 4 meV too far in favour of the order that it started from. With couplings as weak as these, that can decide whether the order is stable, and raise its temperature and its magnons' energies and speeds.", "With the same couplings, quantum spins that all had one S would have mean-field and Curie–Weiss temperatures (S + 1)/S times as large as these classical ones. But the model's moments differ in size, and if the real spins do too, no such factor holds.", "The remaining notes are on the crystal's structure and ground state.", "The magnetic order is undecided, since the states that were compared may fill their orbitals differently."]}, "run_times": {"this_property": ["r²SCAN single point (16 atoms, 36 k-points, spin-polarised, light settings): 4.3 min on 4 vCPUs (Intel Xeon).", "r²SCAN single point with exchange couplings (16 atoms, 4×4×4 k-mesh, spin-polarised): 12 min on 32 vCPUs (Intel Xeon).", "UppASD, classical Heisenberg Monte Carlo temperature scan with the model's ground state (4 spins and 180 couplings per cell, supercells of some thousands of spins): 54 s on 16 vCPUs (AMD EPYC).", "Together these used 6.8 vCPU-hours."]}}